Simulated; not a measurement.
{"material": "amorphous Ti₅₁Mg₄₉ oxide", "nominal_atomic_percent": {"Mg": 19.52, "O": 60.16, "Ti": 20.32}, "how_its_cells_were_made": "The learned potential PET-MAD-S 1.6 cooled 6 melts of about 98 atoms (starting temperature 2900 to 3200 K) at 65 to 70 K/ps, with its pressure corrected to DFT's, to 45% of their starting temperature, and then to 300 K in a few ps. VASP, in r²SCAN+rVV10 without spin, then relaxed each glass's atoms and volume at 0 K. Springs kept the hot anions from pairing. So fast a quench leaves more disorder than a real glass has, and the composition may really crystallise or unmix.", "cell": "Number 5 of 6. One cell's values scatter about the glass's.", "atoms_in_the_cell": {"Mg": 19, "O": 59, "Ti": 20}, "structure": {"method": "A learned potential's quench, last relaxed in r²SCAN+rVV10 by our DFT code.", "cubic_cell_side_angstrom": 10.291, "positions_angstrom": {"Mg": [[9.5, 0.22, 8.38], [6.2, 5.41, 4.11], [6.59, 3.08, 1.72], [8.53, 0.07, 2.55], [0.5, 1.92, 3.5], [4.19, 8.45, 6.28], [3.0, 3.8, 6.82], [6.22, 0.01, 0.39], [3.8, 1.02, 2.02], [2.27, 9.32, 3.88], [3.56, 8.5, 0.62], [9.91, 3.91, 6.6], [1.88, 3.71, 1.44], [9.69, 5.07, 1.46], [3.41, 6.28, 8.61], [1.33, 2.71, 9.05], [9.05, 8.13, 0.33], [4.75, 3.39, 9.54], [7.68, 10.07, 5.4]], "O": [[5.93, 4.58, 0.62], [7.21, 6.11, 5.83], [1.06, 2.64, 6.96], [7.26, 3.84, 3.41], [3.29, 7.08, 1.91], [5.02, 4.59, 5.48], [5.33, 1.4, 7.44], [4.28, 5.11, 3.07], [1.77, 7.13, 9.61], [5.23, 9.43, 8.88], [9.07, 5.95, 3.22], [9.98, 5.82, 5.78], [4.7, 7.02, 10.04], [8.31, 3.84, 0.67], [0.85, 10.15, 7.39], [7.61, 1.3, 1.23], [6.84, 5.99, 8.61], [9.29, 4.74, 8.24], [9.11, 8.48, 2.21], [8.1, 0.7, 7.21], [2.66, 9.74, 9.48], [1.34, 5.42, 2.59], [8.73, 8.3, 5.17], [7.68, 8.26, 7.69], [2.07, 1.81, 0.54], [0.86, 4.36, 10.11], [4.99, 2.46, 2.79], [0.05, 7.38, 7.63], [6.5, 1.72, 5.26], [2.51, 7.81, 7.14], [9.93, 1.76, 9.51], [2.16, 5.16, 5.08], [3.51, 2.33, 5.51], [10.24, 3.23, 2.05], [10.19, 0.74, 1.79], [3.39, 4.52, 0.38], [1.33, 0.57, 4.72], [4.98, 7.06, 7.31], [8.84, 1.17, 4.14], [4.99, 9.5, 1.73], [0.05, 9.33, 9.77], [3.42, 0.0, 6.69], [4.07, 0.13, 3.92], [5.72, 9.46, 5.56], [9.28, 6.27, 10.26], [1.47, 7.49, 4.48], [2.42, 2.76, 3.11], [3.11, 2.25, 8.37], [1.76, 5.29, 7.64], [4.42, 4.62, 8.04], [6.4, 7.13, 3.14], [10.0, 3.48, 4.6], [7.23, 8.62, 0.01], [8.02, 3.42, 6.3], [4.85, 1.45, 10.26], [6.87, 3.22, 8.71], [2.3, 9.73, 1.89], [7.12, 9.49, 3.51], [3.96, 7.82, 4.35]], "Ti": [[8.18, 7.64, 3.46], [8.05, 2.76, 4.57], [5.38, 8.91, 3.45], [1.39, 6.59, 6.22], [4.82, 0.83, 5.54], [4.52, 5.64, 1.1], [7.83, 4.67, 9.35], [5.7, 5.46, 6.98], [3.91, 3.35, 3.89], [6.25, 7.91, 8.96], [8.53, 7.15, 6.58], [9.25, 2.21, 0.84], [1.27, 0.22, 0.64], [0.25, 5.14, 4.06], [1.39, 8.63, 8.46], [2.86, 6.45, 3.52], [4.06, 0.72, 8.72], [7.02, 2.1, 7.2], [0.46, 5.79, 9.13], [1.84, 1.07, 6.34]]}}, "density": {"method": "The volume that VASP's r²SCAN+rVV10 gave after the learned potential's quench.", "known_error": "It was 4% from the measured density (root mean square) in 45 oxide glasses and dense films.", "g_per_cm3": 3.6}, "thermal_conductivity": {"method": "Calculated by the harmonic theory of Allen and Feldman, in r²SCAN+rVV10 without spin, by our plane-wave PAW DFT code. That relaxed the cell's atoms again at its volume, to 0.003 eV/Å, and found its force constants by perturbation theory, at 500 eV and Γ. They were interpolated to 4×4×4 wavevectors, with the long-ranged forces of the Born charges. A mode's diffusivity sums its couplings to the others by the heat flux, and we gave that sum's delta function a Gaussian's standard deviation of 1.3 meV, which is four spacings of the lower half of the modes. The modes have Bose–Einstein statistics, and the structure is frozen at every temperature. Anharmonicity, the long free paths of sound waves, any electrons' heat and a film's interfaces are left out.", "known_error": "It usually reads low, and it failed its check on films. For about 55 bulk oxide glasses at room temperature, it gave a median 0.8 of the measured value, and 0.65 to 1.1 for eight in ten. About a quarter of those were measured as diffusivities, which we multiplied by our own heat capacities. For 19 oxide and nitride films the median was 0.8 too, but that range was 0.5 to 1.6, and it predicted the changes between one laboratory's films no better than assuming none. In–Zn and In–Ga–Zn oxides read 0.45 to 0.75, and no oxide of Hf or Zr could be checked. Other temperatures are nearly unchecked, and the cold values can be much lower still, as Si₃N₄'s was at 100 K.", "at_300_k_w_per_m_k": 1.35, "along_x_y_and_z_at_300_k_w_per_m_k": [1.24, 1.41, 1.4], "by_temperature_w_per_m_k": {"100 K": 0.606, "150 K": 0.895, "200 K": 1.1, "250 K": 1.25, "300 K": 1.35, "400 K": 1.48, "500 K": 1.55, "600 K": 1.59}}, "dielectric_response": {"method": "Perturbation theory in r²SCAN+rVV10 by our DFT code, on a shifted 2×2×2 mesh, with the ions' part from the harmonic modes at Γ. One soft mode can dominate that part in a cell.", "known_error": "These weren't themselves checked against measurements. In 356 oxide cells both constants were a median 2% above those of a method in VASP, whose static constant erred by about 25% against measured oxides. That one was 1.6 to 1.8 times too high for five of nine films with much La or Zr, and only 0.4 to 0.6 of the four highest measured constants, those of Nb₂O₅, SrTa₂O₆, LaLuO₃ and a bismuth borate.", "electronic_dielectric_constant": 4.21, "static_dielectric_constant": 21.5, "mean_born_charges_e": {"Mg": 2.22, "O": -2.27, "Ti": 4.6}}, "run_times": ["r²SCAN+rVV10 relaxation, perturbation theory with a field and Allen–Feldman sums in our DFT code (98 atoms): 429 s on 16 vCPUs (AMD EPYC)."]}